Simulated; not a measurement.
{"formula": "BiMnO3", "space_group": "Pnma", "property": "magnetic ground state among collinear orders", "method": {"name": "r²SCAN", "program": "dft", "known_error": "On oxides and halides that come out as metals without a U in our tests, it told rightly whether a magnet has a net moment or is an antiferromagnet in 25 of 44, and gave moments to 32 of 38 that have no magnetic order. Its competing phases and elements may have used any of our builds. Put on one zero, their energies agreed within 0.13 meV per atom in nine of ten, but about one magnetic run in fifty ended in another state."}, "notes": ["The moments are spins alone, and a site's is that within a sphere whose radius is about 0.4 of its atom's shortest bond.", "The values with spin–orbit coupling rest on a further run, with no atom moved and the spins started along c. All the others leave it out.", "The polarisation is averaged over about 0.1 eV.", "Without a U, r²SCAN can turn an insulating oxide or halide with moments into a metal.", "r²SCAN can give a metal moments that are too large, or that the real one lacks, and can choose the wrong order."], "caution": "Some of these results are doubtful; see the notes after them.", "values": {"magnetic_order": "ferromagnetic", "kind_of_order_is_decided_in_this_method": false, "net_moment_μB_per_formula_unit": 4.0, "magnetisation_T": 0.79, "site_moments_μB": {"Mn": 3.43}, "spin_polarisation_at_fermi_level_percent": 100, "whole_band_gap_of_the_insulating_spin_eV": 2.69, "with_spin_orbit": {"sizes_of_spin_moments_μB": {"Mn": 3.43}, "net_spin_moment_μB_per_formula_unit": 3.99}, "without_it_on_the_same_k_points": {"sizes_of_spin_moments_μB": {"Mn": 3.44}, "net_spin_moment_μB_per_formula_unit": 4.0}, "list_of_orders": [{"order": "parallel spins", "energy_meV_per_magnetic_atom": 0}, {"order": "spins opposed in 1/6 of the Mn–Mn pairs at 3.90 Å, half at 5.42 Å and 1/4 at 5.52 Å", "energy_meV_per_magnetic_atom": 31}, {"order": "spins opposed in 1/6 of the Mn–Mn pairs at 3.90 Å, none at 5.42 Å and half at 5.52 Å", "energy_meV_per_magnetic_atom": 32}, {"order": "spins opposed in 1/3 of the Mn–Mn pairs at 3.90 Å, none at 5.42 Å and half at 5.52 Å", "energy_meV_per_magnetic_atom": 62}, {"order": "spins opposed in all of the Mn–Mn pairs at 3.90 Å, none at 5.42 Å and none at 5.52 Å", "energy_meV_per_magnetic_atom": 357}]}, "measured": ["Measured on BiMnO3 (monoclinic perovskite, C2): ordered moment 3.2 μB (for Mn, 20 K, neutron powder diffraction).", "Measured on BiMnO3 (monoclinic perovskite, C2/c): saturation moment per atom 0.78 μB (ceramic, 5 K, magnetization).", "Measured on BiMnO3 (monoclinic distorted perovskite, C2/c): saturation moment per atom 0.784 μB (magnetization).", "Measured on BiMnO3 (monoclinic perovskite, C2/c): saturation moment per atom 0.72 μB."], "structure": {"cell": {"a": 5.623, "b": 7.782, "c": 5.425}, "sites": [["Bi", "4c", 0.0504, 0.25, 0.4924], ["Mn", "4a", 0, 0, 0], ["O", "4c", 0.4755, 0.25, 0.5883], ["O", "8d", 0.2017, 0.5424, 0.7006]], "relaxed_in": "r²SCAN", "starting_structure": "a calculated one from the Materials Project"}, "ground_state": {"method": "r²SCAN", "program": "dft", "energy_above_hull_meV_per_atom": 46}, "notes_on_the_results": {"notes": ["By their coarse meshes of k-points, the list's energies can be several meV off.", "Another structure of this formula, one from the Materials Project in space group C2/c, lies 11 meV per atom below the crystal.", "The pairs that O bridges at over 140° are Mn–O–Mn at 3.89 Å (151°) and 3.91 Å (151°).", "This is the lowest state found from 22 collinear starts. The list's distances and energies, per Mn, are from rougher runs with fewer k-points, on the structure relaxed from parallel spins. With the two compared states relaxed and with the full k-points, the best other state (spins opposed in 1/3 of the pairs at 3.90 Å, none at 5.42 Å and all at 5.52 Å) lies 26 meV per Mn higher. That state (spins opposed in 1/3 of the pairs at 3.90 Å, none at 5.42 Å and all at 5.52 Å) was relaxed from the starting structure, and keeps the unequal bonds that the first relaxation evened out. The method can wrongly favour parallel spins on even bonds, as it does in LaMnO₃, so the real crystal may be in that state. The list leaves out further states, from +64 up.", "It is a half-metal, with its gap in the minority spin."]}}